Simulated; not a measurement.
{"formula": "MnSbO4", "space_group": "I4_1md", "property": "magnetocrystalline anisotropy and orbital moments", "method": {"name": "r²SCAN with spin–orbit coupling, by second variation with a local stand-in for r²SCAN's exchange–correlation kernel in the spins' response", "program": "dft", "known_error": "On 20 ferromagnetic metals in our tests, given their measured structures and orders, it had the measured easy direction for 15 and the anisotropy constant within a factor of two for 10, but another order can reverse its sign."}, "notes": ["These values belong to the calculated collinear order, which may well not be the real one, and another order would have others.", "The finest k-mesh has 2,048 points, with 82 empty bands and a smearing of 0.1 eV.", "The remaining notes are on the crystal's structure and ground state.", "r²SCAN+U can choose the wrong magnetic order, or give one to a crystal that really has none."], "caution": "The crystal's structure or ground state is in some doubt; see the notes after the results.", "structure": {"cell": {"a": 6.45, "c": 6.324}, "sites": [["Mn", "4a", 0, 0, 0], ["Sb", "4a", 0, 0, 0.4833], ["O", "8b", 0, 0.2027, 0.2484], ["O", "8b", 0, 0.1927, 0.7299]], "relaxed_in": "r²SCAN+U (U = 1.7 eV on Mn)", "starting_structure": "a calculated one from the Alexandria database"}, "values": {"anisotropy_constant_MJ_per_m3": null}, "ground_state": {"method": "r²SCAN+U", "program": "dft", "energy_above_hull_meV_per_atom": 13, "magnetic_order": "ferromagnetic", "kind_of_order_is_decided_in_this_method": false}, "notes_on_the_results": {"notes": ["None of the figures below is given as a value, since it is an oxide or a halide that comes out as a metal, which is often false and then spoils the anisotropy.", "Spin–orbit coupling is added to the collinear state by second variation. In r²SCAN the spin moments within atomic spheres are Mn 3.35 μB. This calculation leaves out the U, so its moments and gap differ from the ground state's. The net spin moment gives μ₀M = 0.71 T.", "The easy axis comes out as c. Spins at right angles to it, along a, cost 0.178 meV per magnetic atom more, so K = 0.43 MJ/m³, to within about 0.02 from the k-points and their smearing.", "Orbital moments within atomic spheres, in second variation, with the spins along c and then along a, and positive where parallel to the atom's spin: Mn −0.016 and −0.014 μB.", "The remaining notes are on the crystal's structure and ground state.", "The crystal lies 13 meV per atom above another structure of this formula, one built by analogy with a form of CrSbO₄, in space group Cmmm.", "The magnetic order is undecided, since the lowest states are too close to rank with confidence.", "The gap depends on the order: in r²SCAN+U and on the same k-points, another state, with opposed spins and no net moment, has a gap of 0.90 eV.", "The crystal comes out as a metal with its U, which suits insulators: a U favours moments, and an order of charges or orbitals that would open a gap can be missed."]}, "run_times": {"this_property": ["r²SCAN single point with force-theorem magnetic anisotropy (12 atoms, 256 k-points, spin-polarised): 2.5 min on 4 vCPUs (Intel Xeon).", "r²SCAN single point with force-theorem magnetic anisotropy (12 atoms, 256 k-points, 2,048-point k-mesh for the non-self-consistent bands, spin-polarised): 1.7 min on 16 vCPUs (AMD EPYC).", "pymatgen, Ewald sums of magnetic dipoles: 1 s on 4 vCPUs (Intel Xeon).", "Together these used 37 vCPU-minutes."]}}